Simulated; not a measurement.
{"formula": "Ba2AsSe3Br", "space_group": "Pnma", "property": "point defect", "of": {"defect": "As vacancy"}, "method": {"name": "r²SCAN+rVV10 supercell at one k-point, searched from several starting structures in PBEsol, corrected for its size, and set against HSE06's band edges", "program": "VASP 6.6.1, with our DFT code for the band edges and the permittivity, and pydefect 0.10.1 for the correction"}, "notes": ["Charges from +1 to −3 were calculated, in a supercell of 56 atoms whose images lie 12.3 Å apart. There, at one mean-value k-point, away from Γ, VASP relaxed 26 defect structures with PBEsol, and then, with r²SCAN+rVV10, the best at each charge that the defect held. A relaxation stops, often at its first step in the second functional, once it is predicted to gain under 4 meV more in the first or 8 meV in the second, and that gain is counted. One that runs out of steps may have up to 50 meV left. The size correction (after Kumagai and Oba) uses a static permittivity of 9 to 25 by axis.", "Only the nearest neighbours are listed, so longer bonds may be left out.", "The remaining notes are on the crystal's structure and ground state.", "The gap in r²SCAN+rVV10 is typically 20 to 30% too narrow, by our tests."], "caution": "Some of these results are doubtful; see the notes after them.", "structure": {"cell": {"a": 12.281, "b": 7.091, "c": 9.993}, "sites": [["Ba", "4c", 0.1291, 0.25, 0.1421], ["Ba", "4c", 0.1592, 0.25, 0.6901], ["As", "4c", 0.4117, 0.25, 0.9715], ["Se", "4c", 0.395, 0.25, 0.2089], ["Se", "8d", 0.209, 0.0017, 0.4175], ["Br", "4c", 0.4479, 0.25, 0.6081]], "relaxed_in": "r²SCAN+rVV10", "starting_structure": "a calculated one from the Open Quantum Materials Database"}, "values": {"stable_charges": null, "transition_levels": null, "formation_energy_with_fermi_level_at_valence_band_top_eV": null, "formation_energy_with_fermi_level_in_mid_gap_eV": null}, "ground_state": {"method": "r²SCAN+rVV10", "program": "our DFT code", "energy_above_hull_meV_per_atom": 0, "magnetic_order": "none"}, "notes_on_the_results": {"notes": ["The band edges are HSE06's, by our DFT code, 2.6 eV apart. Aligned by the mean electrostatic potential, HSE06's valence-band top lies 0.31 eV below r²SCAN+rVV10's, and its conduction-band bottom 0.24 eV above r²SCAN+rVV10's, whose gap is 2.04 eV with the supercell's settings. Unless it is said below, a deep level stays put while those edges move, so its depth changes by that edge's shift.", "The defect's levels aren't settled, since at a charge of −3 the whole cell rearranged. Started from the same rearrangement, the perfect supercell gains nothing that matters in PBEsol, so the rearrangement is the defect's own, and reaches too far for this cell.", "The study goes on without counting those runs of the defect, so none of the numbers below is settled. As the Fermi level rises through the gap, the defect's charge goes from +1 to −1, then −2, then −3. (+1/−1) lies 1.11 eV above the valence-band top and 1.48 eV below the conduction-band bottom. It takes more than one electron at once (negative U), and there the charge 0 lies 0.24 eV higher. (−1/−2) lies 1.62 eV above the valence-band top and 0.97 eV below the conduction-band bottom. (−2/−3) lies 1.65 eV above the valence-band top and 0.94 eV below the conduction-band bottom.", "At a charge of −3, one Ba atom nearby moves 2.2 Å towards the site, and then has 5 Se at 3.17 to 3.43 Å and 1 Br at 3.30 Å. At a charge of −2, with one unpaired electron and 78% of the atoms' spin on two Se, one Ba atom nearby moves 2.0 Å towards the site, and then has 6 Se at 3.27 to 3.84 Å, 1 Br at 3.31 Å and 1 As at 3.82 Å. At a charge of −1, its 3 nearest Se (at first 2.38 Å away) move by up to 0.3 Å outwards and 0.6 Å inwards, and two Se have formed a bond of 2.42 Å. At a charge of +1, one Se atom nearby moves 2.0 Å, into the empty site, and then has 2 Se at 2.39 Å.", "Formation energy, not settled: 0.86 eV with the Fermi level in mid-gap (−0.07 eV at the valence-band top and −2.35 eV at the conduction-band bottom), under the conditions of growth that favour the defect most, with a chemical potential, counted from the element at 0 K, of −0.58 eV for As, in equilibrium with solid BaBr₂ from the Materials Project, solid BaSe from the Materials Project and solid BaSe₃ from the Materials Project. Under the conditions that favour it least, it costs 0.58 eV more. Where the energy is below zero, the defect would form until it had moved the Fermi level.", "At a charge of 0 the defect can capture a hole from the valence-band top, which frees 1.35 eV. Its luminescence isn't settled, since its levels aren't, so these numbers are only for information. The atoms then move, by 7.2 amu^½ Å in mass-weighted distance, and give 1.01 eV to phonons, so the emission peaks at 0.34 eV. Of that relaxation, 0.14 eV is the correction for the cell's size, mostly for the ions' polarisation beyond it. The motion and its forces are only those within the cell. By the forces that set off that motion, the phonons' mean energy is 12 meV, and so the Huang–Rhys factor is 84. That makes the band 0.26 eV wide at half its height in the cold, and 0.54 eV at 300 K. The two states' parabolas cross 0.03 eV up, which is the classical barrier to capture without light. Any error in HSE06's gap passes into these energies. This capture is at the level (+1/0), 1.35 eV above the valence-band top and 1.24 eV below the conduction-band bottom. That isn't among the levels above, since the state at a charge of 0 misses being stable by 0.24 eV where it comes nearest. In that state, with one unpaired electron and 85% of the atoms' spin on two Se, one Se atom nearby moves 1.7 Å towards the site, and then has 1 Se at 2.37 Å.", "At a charge of −3 at least one starting structure didn't settle, or rearranged the whole cell, and is left out. At a charge of −1 or above, the vacancy's holes can bond the anions around it in many ways. So further starting structures brought those anions together, or moved one towards the empty site. The most promising new structures, if any, were also relaxed in r²SCAN+rVV10, and count where it finds them clearly lower. A still lower one isn't ruled out. Not every starting structure settled in the search for a distortion that traps a hole at a charge of −3, so a lower state at a charge of −2 may have been missed.", "These further numbers aren't settled. Another state at a charge of −3 isn't counted, since the whole cell rearranged. If it is counted, then by r²SCAN+rVV10's own states, at +1, 0, −1, −2 and −3, the uncounted state at a charge of −3 misses being stable by 0.02 eV. At a charge of −2 the search for a trapped hole found one that is bound by 1.80 eV, but without the hole that structure relaxes in PBEsol to 1.14 eV below the counted one at −3. The distortion that traps the hole costs 0.54 eV, so that its light would peak at 0.26 eV."], "on_the_method": {"known_error": "This sort of defect wasn't checked systematically, but donors' levels deeper than 0.1 eV were 0.4 eV from measured ones on average, and anion vacancies' 0.6 eV; formation energies were 0.5 eV off for Schottky and Frenkel pairs, nearly all in halides, and a like calculation of neutral oxygen vacancies was 0.8 eV off."}}, "run_times": {"this_property": ["Our DFT code, r²SCAN single point (28 atoms, 12 k-points): 19 s on 4 vCPUs (Intel Xeon).", "Our DFT code, r²SCAN single point (28 atoms, 54 k-points): 11 s on 16 vCPUs (AMD EPYC).", "Our DFT code, r²SCAN single point with band energies, 3 runs (28 atoms): from 14 s (24 k-points, bands at 4 k-points) to 52 s (12 k-points, bands at 49 k-points) on 16 vCPUs (Intel Xeon), summing to 99 s.", "Our DFT code, HSE06 single point with band energies (28 atoms, 12 k-points, bands at 3 k-points): 6.1 min on 32 vCPUs (Intel Xeon).", "Our DFT code, r²SCAN DFPT Γ-point phonons, permittivity and Born charges with their ground state (28 atoms, 24 k-points, 72-point k-mesh for the density and further k-points of its own for the field's response): 9.6 min on 16 vCPUs (Intel Xeon).", "Our DFT code, r²SCAN DFPT Γ-point phonons with their ground state (28 atoms, 72 k-points): 7.7 min on 16 vCPUs (Intel Xeon).", "pydefect, finite-size charge corrections, 38 runs: 2 to 6 s each on 4 vCPUs, summing to 1.9 min.", "Its runs, timed or not, include those on the perfect crystal, and any on an element, but not those behind its hull of competing phases."]}}